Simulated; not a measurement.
{"formula": "Hf4Mn2In5", "space_group": "P2/m", "property": "plasma frequency and Fermi velocity", "method": {"name": "r²SCAN", "program": "The DFT code and BoltzTraP2 26.3.1", "known_error": "In our tests on 28 metals, its plasma frequencies missed the measured ones by 13% in the median and were mostly too high, most of all in the magnets Fe and FeSn, at 1.7 and 2.6 times the measured."}, "notes": ["BoltzTraP2 interpolated the bands from 651 irreducible k-points. The sums over the Fermi surface are at 300 K, without spin–orbit coupling. The plasma frequency is Drude's, unscreened. All electrons are taken to have one mean free path λ, which isn't calculated. Correlations that make electrons heavier are left out.", "These are the figures of the magnetic order that is given, and can change much with that order.", "The remaining notes are on the crystal's structure and ground state.", "r²SCAN can give a metal moments that are too large, or that the real one lacks, and can choose the wrong order."], "structure": {"cell": {"a": 7.584, "b": 3.267, "c": 9.178, "beta": 94.71}, "sites": [["Hf", "2m", 0.2877, 0, 0.5664], ["Hf", "2m", 0.312, 0, 0.1472], ["Mn", "2n", 0.426, 0.5, 0.3696], ["In", "1b", 0, 0.5, 0], ["In", "2n", 0.0452, 0.5, 0.3322], ["In", "2n", 0.3469, 0.5, 0.8595]], "relaxed_in": "r²SCAN", "starting_structure": "a calculated one, made by putting other elements into a structure from the Materials Project or the Crystallography Open Database and relaxing it with the learned potential PET-OMat"}, "values": {"plasma_frequency_eV": 3.27, "rms_fermi_velocity_1e5_m_per_s": 4.29, "resistivity_times_mean_free_path_1e-16_ohm_m2": 21.6, "lowest_plasma_frequency_eV": 2.21, "highest_plasma_frequency_eV": 4.59, "resistivity_times_mean_free_path_along_best_axis_1e-16_ohm_m2": 12.0, "resistivity_times_mean_free_path_along_worst_axis_1e-16_ohm_m2": 39.1, "spin_polarisation_of_current_percent": 11}, "ground_state": {"method": "r²SCAN", "program": "dft", "energy_above_hull_meV_per_atom": 30, "magnetic_order": "ferromagnetic"}, "notes_on_the_results": {"notes": ["The plasma frequency is 4.59 eV along b, 2.48 along [101] and 2.21 at 12° from [10−1], with a root mean square of 3.27.", "The resistivity times λ is 12.0 × 10⁻¹⁶ Ω m² along b, 33.6 at 23° from the normal to the bc plane and 39.1 at 14° from [10−1], with a harmonic mean of 21.6.", "The mean plasma frequency is 2.44 eV for the majority spin and 2.18 eV for the minority spin, which add in squares. In these sums the two spins have 0.19 and 0.27 states per eV and atom, with root-mean-square velocities of 4.96 and 3.74 × 10⁵ m/s. With one relaxation time, the current's spin polarisation is 11%, in favour of the majority spin."]}, "run_times": {"this_property": ["r²SCAN single point with band energies, 5 runs (11 atoms, 432 k-points, spin-polarised): from 44 s (bands at 95 k-points) to 81 s (bands at 651 k-points) on 16 vCPUs (AMD EPYC), summing to 4.9 min.", "BoltzTraP2, band interpolation and Boltzmann transport, 3 runs (11 atoms, 16 bands): from 4 s (95 irreducible k-points) to 7 s (651 irreducible k-points) on 4 vCPUs (AMD EPYC), summing to 17 s.", "Together these used 80 vCPU-minutes."]}}